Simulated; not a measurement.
{"formula": "LaRuRhGa2", "space_group": "I-4m2", "property": "optical response and colour of a metal", "method": {"name": "r²SCAN", "program": "dft", "known_error": "In our tests on 21 metals, its reflectance near 633 nm missed the measured one by 4 percentage points in the median, but by 19 to 28 in copper, TiN and AuAl₂, and in an earlier test by 38 in VN."}, "notes": ["The spectrum is that of independent particles, without local fields or spin–orbit coupling. The free electrons' damping isn't calculated, but taken as 0.1 eV. The transitions between bands are smeared by 0.1 eV, and their lifetimes, which would smooth peaks and dips, are left out.", "A reflectance is a flat surface's at normal incidence, and the colour is that of its mirror reflection in daylight. They and ε are means over polarisations. The film is free-standing and has that mean ε, and the sunlight is AM1.5G. The sphere is far smaller than the wavelength, and a value for a range is a mean over photon energy.", "r²SCAN misplaces the f levels of La, so the transitions from or to them are unreliable.", "The lowest plasmon is taken as the first energy at which ε₁ rises through zero with an ε₂ under 2, or under 5 if that zero is sharp. The strongest peak of energy loss can lie far higher. Over 8 eV ε₁ often grazes zero, so the plasmon can be many eV wide, and another zero could have counted. Its energy hasn't been tested against measurement."], "values": {"unscreened_plasma_energy_of_free_electrons_eV": 2.58, "least_unscreened_plasma_energy_over_polarisations_eV": 2.41, "polarisation_of_plasmon_and_onset": "along c", "lowest_plasmon_eV": 13.85, "interband_onset_eV": null, "reflectance_percent": {"450 nm": 44, "550 nm": 58, "633 nm": 58, "650 nm": 58}, "permittivity_at_633_nm": {"ε1": -3.6, "ε2": 24}, "interband_ε2": {"0.5 eV": 55, "0.75 eV": 50, "1 eV": 34, "1.25 eV": 35, "1.5 eV": 30, "2 eV": 23, "3 eV": 12, "5 eV": 7.8}, "plasmonic_quality_−ε1/ε2_at_633_nm": 0.15, "colour_CIELAB": {"L*": 80, "a*": -2, "b*": 11, "C*": 11}, "sunlight_absorbed_by_an_opaque_piece_percent": 42, "daylight_through_a_10_nm_film_percent": 25, "width_of_hyperbolic_range_eV": 0.0, "absorption_of_a_small_sphere_in_water_um2_per_um3": {"400 to 700 nm": 18, "700 to 1350 nm": 4.6}, "mean_interband_ε2_from_800_to_2500_nm": 40}, "structure": {"cell": {"a": 4.419, "c": 9.624}, "sites": [["La", "2a", 0, 0, 0], ["Ru", "2c", 0, 0.5, 0.25], ["Rh", "2d", 0, 0.5, 0.75], ["Ga", "4e", 0, 0, 0.3638]], "relaxed_in": "r²SCAN", "starting_structure": "a calculated one from the Alexandria database"}, "ground_state": {"method": "r²SCAN", "program": "dft", "energy_above_hull_meV_per_atom": 0, "magnetic_order": "none"}, "notes_on_the_results": {"notes": ["The free electrons' plasma energy is 2.58 eV (2.4 across c and 2.9 along c). The plasmon is given for light polarised along c, where the crystal conducts best. That polarisation's ε₁ first rises through zero at 0.21 eV, but with an ε₂ of 153 that is too damped to count as a plasmon. The lowest zero that is sharp, or has little loss, is the plasmon at 13.85 eV.", "Up to 8 eV, the mean ε₂ of the transitions between bands has local peaks of 55 at 0.5 eV and 6.7 at 7.0 eV. For light polarised along c, the ε₂ of the transitions between bands is already over 1 at 0.3 eV, the lowest energy that is looked at, so no onset is given. A clear window, in which it stays under 1 just above the plasmon, is looked for only where the plasmon lies under 5 eV.", "At 633 nm, by axis, ε is −5.1 + 30i across c and −0.76 + 14i along c. Depending on the polarisation, it reflects 63% across c and 49% along c, a contrast of 14 points.", "The absorption of a small sphere of it in water has no strong, clear peak between 0.5 and 5 eV, but rises to 61 μm² per μm³ by 5 eV. The sphere's plasmon needs ε₁ near −3.5 and a small ε₂.", "From 2.58 eV to 4.53 eV, ε₁ is negative for one polarisation and positive for another, and that is the widest of several such stretches. But to count as hyperbolic it has to be larger in size than ε₂ in both, and no such range is 0.05 eV wide. Within that stretch it comes nearest at 4.04 eV, where ε is −2.4 + 9.2i across c and 3.0 + 12i along c."]}, "run_times": {"this_property": ["r²SCAN single point with independent-particle optics (5 atoms, 600 k-points, 50 empty bands, k·p interpolation between the k-points): 7.8 min on 4 vCPUs (AMD EPYC)."]}}